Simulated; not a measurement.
{"formula": "CsKPaBr6", "space_group": "P-31c", "property": "refractive index and optical absorption", "method": {"name": "r²SCAN+rVV10 by independent particles, moved to HSE06's gap, without excitons, local fields, phonons or spin–orbit coupling", "program": "dft", "known_error": "We have no test on magnets, and in our tests on 54 other crystals with direct gaps over 1.2 eV, it missed the refractive index measured below the gap by 3% on average."}, "notes": ["Spin–orbit coupling, which is left out, splits a partly filled f shell, and may change the gap and this spectrum markedly.", "The onsets share the error of HSE06's gap. We have no test on such magnets, and in our tests on four magnetic dioxides of actinides HSE06 missed the measured gap by 0.3 eV on average.", "The remaining notes are on the crystal's structure and ground state.", "Few compounds of Pa have been made, so a missing competing phase is likelier than usual.", "A partly filled 5f shell has several states in r²SCAN, and a calculation can end in one that is up to 0.1 eV per atom above the lowest, with another gap and another ranking of the magnetic orders.", "r²SCAN puts the filled 5f levels of protactinium too high and the empty ones too low, so the real gap may be much wider than r²SCAN's, as it was by 1.5 to 2 eV in our tests of three dioxides.", "With spin–orbit coupling a gap in r²SCAN+rVV10 is usually too narrow, so it needn't be nearer the real one than the gap without.", "r²SCAN+rVV10 can choose the wrong magnetic order, or give one to a crystal that really has none."], "caution": "Some of these results are doubtful; see the notes after them.", "values": {"refractive_index_at_long_wavelengths": 1.63, "electronic_permittivity": 2.65, "refractive_index_at_589_nm": 1.65, "birefringence_at_long_wavelengths": 0.007, "birefringence_at_589_nm": 0.007, "abbe_number": 40, "onset_of_direct_absorption_at_1_per_μm_eV": 4.8, "onset_above_band_gap_eV": 1.4, "onset_of_direct_absorption_at_10_per_μm_eV": 5.89, "direct_absorption_at_589_nm_per_μm": 0, "efficiency_of_an_ideal_solar_cell_0.5_μm_thick_by_direct_absorption_percent": 0.0}, "structure": {"cell": {"a": 8.147, "c": 13.555}, "sites": [["Cs", "2b", 0, 0, 0], ["K", "2c", "1/3", "2/3", 0.25], ["Pa", "2d", "2/3", "1/3", 0.25], ["Br", "12i", 0.0422, 0.3971, 0.6301]], "relaxed_in": "r²SCAN+rVV10", "starting_structure": "a calculated one from the Alexandria database"}, "ground_state": {"method": "r²SCAN+rVV10", "program": "dft", "energy_above_hull_meV_per_atom": 65, "magnetic_order": "ferromagnetic", "kind_of_order_is_decided_in_this_method": false}, "notes_on_the_results": {"notes": ["Every transition is moved up by 2.12 eV, which makes the least direct gap 3.41 eV, as in HSE06. That is also its band gap.", "The transition across r²SCAN+rVV10's least direct gap, at Γ, is forbidden or nearly so: its Kane energy 2|p|²/m is under 0.01 eV. The first transition at that point whose mean Kane energy is 1 eV or more lies 2.90 eV higher.", "Direct absorption that is under 1 per μm, but can still matter in a thick piece, begins at the least direct gap of 3.41 eV.", "The polarisations' onsets lie close together: their spread, from where one reaches 1 per μm to where all do, is 0.01 eV.", "Up to 10 eV, the mean ε₂, smoothed by 0.1 eV, has peaks of 0.34 at 4.9 eV, 1.7 at 6.4 eV and 4.5 at 8.0 eV.", "The shift exceeds the gap that it corrects, so the strength of the absorption near the edge is uncertain. Where that absorption is strong, the index is uncertain too, even at long wavelengths. In a magnet one shift for all transitions is crude, and those within an ion's own shell, which colour many such crystals, are missing. With Pa, spin–orbit coupling could lower the edge by anything from almost nothing to about 1.2 eV, and no value from this spectrum is corrected for that. If p, d or f levels of Pa form a band edge, spin–orbit coupling mixes them, which can brighten a weak or forbidden transition, though not one that parity forbids. r²SCAN+rVV10 misplaces the f levels of Pa, so the transitions from or to them are unreliable.", "The remaining notes are on the crystal's structure and ground state.", "The ground state's moments on protactinium are the spins alone, without the orbital moments that spin–orbit coupling brings. The real moments on protactinium, and their order, may be quite different, or they may vanish.", "The magnetic order is undecided, since the lowest states are too close to rank with confidence. The spins lie 8.1 Å or more apart and hardly couple, so they would be paramagnetic at all but the lowest temperatures."]}, "run_times": {"this_property": ["HSE06 single point with band energies (18 atoms, 12 k-points, bands at 3 k-points, spin-polarised): 6.0 min on 16 vCPUs (Intel Xeon).", "HSE06 single point with band energies (18 atoms, 12 k-points, bands at 3 k-points, spin-polarised): 4.2 min on 32 vCPUs (Intel Xeon).", "PBEsol+U single point, 2 runs (18 atoms, 3 k-points, spin-polarised): 11 to 15 s each on 4 vCPUs (Intel Xeon).", "PBEsol+U search for the lowest filling of the orbitals (18 atoms, 3 k-points, spin-polarised, light settings): 46 s on 4 vCPUs (Intel Xeon).", "r²SCAN+rVV10 single point with independent-particle optics, 2 runs (18 atoms, 75 k-points, spin-polarised): 59 s (1 k-point for the optics, 57 empty bands) and 12 min (152 empty bands, k·p interpolation between the k-points) on 16 vCPUs (Intel Xeon).", "Together these used 7.5 vCPU-hours."]}}